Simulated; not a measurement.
{"formula": "Ca2PdPt3Sn4", "space_group": "P-4m2", "property": "electric field gradients and quadrupole couplings", "method": {"name": "r²SCAN", "program": "our DFT code", "known_error": "These runs use's own PAW data, which differ from the ground state's."}, "notes": ["The gradients are for atoms at rest. Vzz is the tensor's principal value of largest size. A coupling is the size of eQVzz/h, for the isotope's tabulated quadrupole moment Q (Stone, IAEA, INDC(NDS)-0833, 2021). A site's number counts its element's sites in the structure's order.", "Spin–orbit coupling is left out, which can move the gradients at and beside Pt and Sn. In our tests it moved some heavy elements' by next to nothing, and Bi's in Bi₂Se₃ by over half."], "caution": "Some of these results are doubtful; see the notes after them.", "values": {"sites": {"Ca": {"Vzz_1e21_V_per_m2": 0.59, "asymmetry": 0.43, "isotope": "43Ca", "quadrupole_coupling_size_MHz": 0.58, "highest_NQR_line_MHz": 0.122}, "Pd": {"Vzz_1e21_V_per_m2": 4.27, "asymmetry": 0.0, "isotope": "105Pd", "quadrupole_coupling_size_MHz": 68.2, "highest_NQR_line_MHz": 20.5}, "Pt1": {"Vzz_1e21_V_per_m2": 4.98, "asymmetry": 0.0, "Vzz_axis": "along c"}, "Pt2": {"Vzz_1e21_V_per_m2": -4.14, "asymmetry": 0.08, "Vzz_axis": "along c (towards a neighbouring Sn)"}, "Sn1": {"Vzz_1e21_V_per_m2": -9.18, "asymmetry": 0.0}, "Sn2": {"Vzz_1e21_V_per_m2": -9.21, "asymmetry": 0.0}, "Sn3": {"Vzz_1e21_V_per_m2": 4.01, "asymmetry": 0.66}}}, "structure": {"cell": {"a": 4.567, "c": 10.709}, "sites": [["Ca", "2g", 0, 0.5, 0.2421], ["Pd", "1a", 0, 0, 0], ["Pt", "1b", 0.5, 0.5, 0], ["Pt", "2g", 0, 0.5, 0.6307], ["Sn", "1c", 0.5, 0.5, 0.5], ["Sn", "1d", 0, 0, 0.5], ["Sn", "2g", 0, 0.5, 0.8743]], "relaxed_in": "r²SCAN", "starting_structure": "a calculated one from the Alexandria database"}, "ground_state": {"method": "r²SCAN", "program": "our DFT code", "energy_above_hull_meV_per_atom": 36, "magnetic_order": "none"}, "notes_on_the_results": {"notes": ["At Pt1, a coarser mesh of k-points changes the gradient by 10%.", "At Pt2, a coarser mesh of k-points changes the gradient by 6%.", "By Löwdin's projections in our DFT code, Pt1's d orbitals hold 9.13 electrons, and dxy + dx²−y² − (dxz + dyz)/2 − dz² is −0.06, with z along the axis of Vzz; Pt2's d orbitals hold 9.11 electrons, and dxy + dx²−y² − (dxz + dyz)/2 − dz² is −0.06, with z along the axis of Vzz. These counts move charge from anions to cations, so they compare only between sites with like neighbours, and to about 0.03 electron. A positive imbalance makes Vzz more positive, but uneven p orbitals, which aren't counted, often outweigh it.", "The gradient at Pd, Pt1 and Pt2 is what is left of large parts that cancel. In our repeats of gradients over 0.3 × 10²¹ V/m² that passed our other checks, our DFT code's and VASP's sizes differed by over a quarter at 3 of 36 sites of Pd.", "At Ca, Pd, Sn1, Sn2 and Sn3, a coarser mesh of k-points may change the gradient by up to a quarter, or by 0.04 × 10²¹ V/m² where it is small.", "We haven't compared a gradient at Pt1 and Pt2 with measurement, so the known error doesn't cover it."]}, "run_times": {"this_property": ["Our DFT code, r²SCAN single point with electric field gradients (10 atoms, 1,800 k-points): 3.0 min on 4 vCPUs (Intel Xeon).", "Our DFT code, r²SCAN single point with electric field gradients on a coarser k-mesh as a check (10 atoms, 784 k-points): 82 s on 4 vCPUs (Intel Xeon).", "Our DFT code, r²SCAN single point (10 atoms, 384 k-points): 59 s on 4 vCPUs (Intel Xeon).", "Together these used 21 vCPU-minutes."]}}